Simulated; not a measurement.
{"formula": "TaRuSb", "space_group": "F-43m", "property": "point defect", "of": {"defect": "O on Sb's site"}, "method": {"name": "r²SCAN supercell at one k-point, searched from several starting structures in PBEsol, corrected for its size, and set against HSE06's band edges", "program": "VASP 6.6.1, with our DFT code for the band edges and the permittivity, and pydefect 0.10.1 for the correction", "known_error": "Twenty donors' levels were 0.15 eV from measured ones on average, but the seven deeper than 0.1 eV were 0.4 off and the worst 1.4; formation energies were 0.5 eV off for Schottky and Frenkel pairs, nearly all in halides, and a like calculation of neutral oxygen vacancies was 0.8 eV off."}, "notes": ["O₂ is taken as no richer than at 1000 K and 1 bar, and all else is at 0 K."], "caution": "Some of these results are doubtful; see the notes after them.", "values": {"host_band_gap_eV": 1.29, "stable_charges": [0, -1, -3], "further_charges_may_be_stable": true, "transition_levels": [{"charges": "0/-1", "above_valence_band_eV": 0.58, "below_conduction_band_eV": 0.72}, {"charges": "-1/-3", "above_valence_band_eV": 1.09, "below_conduction_band_eV": 0.2}], "formation_energy_with_fermi_level_at_valence_band_top_eV": {"+1": 6.43, "0": 6.16, "-1": 6.74, "-2": 7.84, "-3": 8.92}, "formation_energy_with_fermi_level_in_mid_gap_eV": 6.09, "growth_for_these_energies": {"favours_the_defect": "most", "chemical_potentials_from_elements_at_0_K_eV": {"O": -3.96, "Sb": -0.39}, "in_equilibrium_with": ["solid Ta₂O₅ (structure by analogy)", "solid Ta₃Ru₅ (structure by analogy)"]}, "unpaired_electrons": {"0": 1, "-1": 0, "-3": 0}, "capture_of_a_carrier": {"charge_before": 0, "captures": "electron", "zero_phonon_line_eV": 0.72, "relaxation_energy_eV": 0.06, "mean_phonon_energy_meV": null, "huang_rhys_factor": null, "classical_barrier_to_nonradiative_capture_eV": null, "emission_peak_if_radiative_eV": 0.65, "emission_width_at_300_K_eV": 0.14}}, "structure": {"cell": {"a": 6.153}, "sites": [["Ta", "4a", 0, 0, 0], ["Ru", "4c", 0.25, 0.25, 0.25], ["Sb", "4b", 0.5, 0.5, 0.5]], "relaxed_in": "r²SCAN", "starting_structure": "a calculated one from the Materials Project"}, "ground_state": {"method": "r²SCAN", "program": "our DFT code", "energy_above_hull_meV_per_atom": 0, "magnetic_order": "none"}, "notes_on_the_results": {"notes": ["Charges from +1 to −3 were calculated, in a supercell of 48 atoms whose images lie 10.7 Å apart. There, at one mean-value k-point, away from Γ, VASP relaxed 19 defect structures with PBEsol, and then, with r²SCAN, the best at each charge that the defect held. A relaxation stops, often at its first step in the second functional, once it is predicted to gain under 4 meV more in the first or 8 meV in the second, and that gain is counted. One that runs out of steps may have up to 50 meV left. The size correction (after Kumagai and Oba) uses a static permittivity of 30.", "Aligned by the mean electrostatic potential, HSE06's valence-band top lies 0.28 eV below r²SCAN's, and its conduction-band bottom 0.16 eV above r²SCAN's, whose gap is 0.86 eV with the supercell's settings. These values leave out spin–orbit coupling, which narrows the ground state's gap by 0.03 eV. Unless it is said below, a deep level stays put while those edges move, so its depth changes by that edge's shift.", "The level (−1/−3) takes more than one electron at once, but there the charge −2 lies 0.01 eV higher, so near that a negative U isn't shown. No positive state was found to be stable in the gap (though the crossing (+1/0) lies only 0.27 eV inside the valence band).", "At a charge of 0, with one unpaired electron and 43% of the atoms' spin on four Ta, it has 3 Ta at 1.92 to 3.03 Å and 2 Ru at 2.27 Å, where Sb had 4 Ru at 2.66 Å and 6 Ta at 3.08 Å (of which 3 Ta are now 3.63 to 4.34 Å away and 2 Ru are now 3.25 to 3.79 Å away), and lies 1.3 Å off the site. At a charge of −1, it has 3 Ta at 1.91 to 3.02 Å and 2 Ru at 2.28 Å, where Sb had 4 Ru at 2.66 Å and 6 Ta at 3.08 Å (of which 3 Ta are now 3.63 to 4.36 Å away and 2 Ru are now 3.27 to 3.81 Å away), and lies 1.3 Å off the site. At a charge of −3, it has 3 Ta at 2.02 to 3.12 Å and 1 Ru at 2.09 Å, where Sb had 4 Ru at 2.66 Å and 6 Ta at 3.08 Å (of which 3 Ta are now 3.81 to 4.40 Å away and 3 Ru are now 3.09 to 4.19 Å away), and lies 1.7 Å off the site.", "At a charge of 0 the defect can capture an electron from the conduction-band bottom, which frees 0.72 eV. The atoms then move, by 0.9 amu^½ Å in mass-weighted distance, and give 0.06 eV to phonons, so the emission peaks at 0.65 eV. Of that relaxation, 0.03 eV is the correction for the cell's size, mostly for the ions' polarisation beyond it. The motion and its forces are only those within the cell. They relax too little within the cell for the phonons' energy to be told from noise, but by a classical estimate the band is 0.14 eV wide at half its height at 300 K. As it came, that energy is 26 meV, for a Huang–Rhys factor of 2.4, which is only for information. The two states' parabolas cross 1.7 eV up, which is the classical barrier to capture without light. Any error in HSE06's gap passes into these energies. With so little relaxation the barrier can't be told from noise either. In our tests in GaN, this method's emission peaks were 0.15 to 0.9 eV too low.", "This method has missed carriers that trap themselves on low-spin Co in its oxides, so it may miss one on Ru here, and a level near a band edge may in truth be deeper. That near the conduction-band bottom, and at so high a charge, (−1/−3) may not lie in the gap at all, given the error of the correction for the cell's size.", "The charge +1 would be stable if its energy weren't taken to move with the valence-band top from r²SCAN to HSE06. In our runs HSE06 gave about two thirds of such defects a positive charge, so any level near that band may be wrong, and +1 may be stable.", "At a charge of +1, where it isn't stable, the last carriers may be the band's own, which only so small a cell holds near the defect. Only the nearest neighbours are listed, so longer bonds may be left out.", "The remaining notes are on the crystal's structure and ground state.", "Without spin–orbit coupling, a narrow gap in r²SCAN of a compound of Sb, Te, Hg or Tl can be too wide as well as too narrow."]}, "run_times": {"this_property": ["Our DFT code, r²SCAN single point (3 atoms, 6×6×6 k-mesh): 5 s on 4 vCPUs (AMD EPYC).", "Our DFT code, HSE06 single point with band energies (3 atoms, 6×6×6 k-mesh, bands at 3 k-points): 19 s on 16 vCPUs (AMD EPYC).", "Our DFT code, r²SCAN single point with band energies (3 atoms, 7×7×7 k-mesh, bands at 4 k-points): 5 s on 4 vCPUs (AMD EPYC).", "Our DFT code, r²SCAN DFPT Γ-point phonons, permittivity and Born charges with their ground state (3 atoms, 6×6×6 k-mesh, further k-points of its own for the field's response): 13 s on 4 vCPUs (AMD EPYC).", "pydefect, finite-size charge corrections, 23 runs: 2 to 3 s each on 4 vCPUs (Intel Xeon), summing to 50 s.", "Its runs, timed or not, include those on the perfect crystal, and any on an element, but not those behind its hull of competing phases."]}}